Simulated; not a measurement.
{"formula": "Na2MgMn2O6", "space_group": "R-3", "property": "magnetocrystalline anisotropy and orbital moments", "method": {"name": "r²SCAN with spin–orbit coupling, in the projected form, by second variation", "program": "dft", "known_error": "On insulators with first-row d³ or high-spin d⁵ ions in our tests, it missed the measured anisotropy by up to 0.35 meV per magnetic atom. On eight of those in the DFT code, second variation missed by up to 0.13 meV, which was half of that crystal's measured value, and gave the wrong sign for one with a tiny anisotropy. r²SCAN has no unique form for spins that can tilt. On 60 random magnets with small cells, in the DFT code but with older PAW data and coarser k-meshes, the spin–orbit part in its multicollinear form, which we trust less, differed from the projected form's by a median of 21%, and had the other sign for 6. In the projected form, second variation came within 10% of self-consistent runs for 56 of the 58 of those that had both."}, "notes": ["These values belong to the calculated collinear order, which may well not be the real one, and another order would have others.", "The anisotropy is for 0 K, and includes the dipolar energy. We haven't tested the orbital moments against measurements.", "The remaining notes are on the crystal's structure and ground state.", "In our tests on oxides, the gap in r²SCAN with a U missed measured ones by 0.5 eV on average, and was about as often too wide as too narrow.", "r²SCAN+U can choose the wrong magnetic order, or give one to a crystal that really has none."], "caution": "Some of these results are doubtful; see the notes after them.", "structure": {"cell": {"a": 5, "c": 16.612}, "sites": [["Na", "6c", 0, 0, 0.1657], ["Mg", "3a", 0, 0, 0], ["Mn", "6c", 0, 0, 0.3374], ["O", "18f", 0.0076, 0.3563, 0.9382]], "relaxed_in": "r²SCAN+U (U = 1.7 eV on Mn)", "starting_structure": "a calculated one, made by putting other elements into a structure from the Materials Project or the Crystallography Open Database and relaxing it with the learned potential PET-OMat"}, "values": {"anisotropy_constant_MJ_per_m3": 0.1, "anisotropy_energy_meV_per_magnetic_atom": 0.038, "easy_axis": "c", "direction_is_clear_of_the_known_error": false, "spin_magnetisation_T": 0.58, "orbital_moments_μB": {"spins along c": {"Mn": -0.014, "O": 0.002}, "spins along a": {"Mn": -0.012, "O": 0.002}}}, "ground_state": {"method": "r²SCAN+U", "program": "dft", "energy_above_hull_meV_per_atom": 35, "magnetic_order": "ferromagnetic", "kind_of_order_is_decided_in_this_method": false}, "notes_on_the_results": {"notes": ["Spin–orbit coupling is added to the collinear state by second variation. In r²SCAN the spin moments within atomic spheres are Mn 2.56 μB. This calculation leaves out the U, so its moments and gap differ from the ground state's. Without spin–orbit coupling, and on a rough k-mesh, the gap is about 2.7 eV.", "The easy axis comes out as c. Spins at right angles to it, along a, cost 0.0377 meV per magnetic atom more, so K = 0.101 MJ/m³. K is less than semilocal functionals usually miss by in an insulator, so which direction is easier isn't settled.", "In meV per magnetic atom, the energy along a less that along c is made of +0.083 from spin–orbit coupling in second variation and −0.045 from the dipolar fields between the atoms (without a sample's shape). Half the change in each element's spin–orbit energy is Na +0.000, Mg +0.000, Mn +0.079, O +0.004. That splits what two elements cause together equally between them, and would add up to the first part if second order were exact.", "Orbital moments are means over a site's atoms, projected on orthogonalised (Löwdin) atomic orbitals, in second variation, and positive where parallel to the atom's spin.", "The anisotropy field 2|K|/M would be 0.43 T and the hardness 0.61, but no field, magnetic hardness or energy product is given as a value, since K's sign isn't settled.", "The dipolar part is summed over the spin density of the run without spin–orbit coupling. It leaves out each atom's field on itself, taking an atom to be all the points that lie nearest to it. With touching spheres as the atoms, it would be −0.041 meV per magnetic atom, in place of −0.045.", "In its projected form, r²SCAN sees the spin density only along the direction that is being tested, so a tilt of the spins away from that direction has no exchange field.", "The finest k-mesh has 648 points, with a smearing of 0.05 eV. The directions are compared by their free energies at that smearing. The PAW data and the cutoff, of 594 eV, are the defaults of the DFT code.", "The remaining notes are on the crystal's structure and ground state.", "The crystal lies 35 meV per atom above another structure of this formula, one built by analogy with a form of Na₂MgPt₂O₆, in space group C2/m.", "The magnetic order is undecided, since the lowest states are too close to rank with confidence.", "The gap depends on the order: in r²SCAN+U and on the same k-points, another state, with opposed spins and no net moment, has a gap that is 0.06 eV wider."]}, "run_times": {"this_property": ["r²SCAN single point (11 atoms, 81 k-points, spin-polarised): 10 s on 4 vCPUs (Intel Xeon).", "NumPy and SciPy, dipolar sum over the spin density: 6 s on 4 vCPUs (Intel Xeon).", "r²SCAN single point with force-theorem magnetic anisotropy, continued from the converged state, 2 runs (11 atoms, 81 k-points, spin-polarised): 23 s and 80 s (648-point k-mesh for the non-self-consistent bands) on 4 vCPUs (Intel Xeon).", "Together these used 7.9 vCPU-minutes."]}}